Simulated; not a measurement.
{"formula": "NbMn2Ga5", "space_group": "I4/mmm", "property": "Bader charges", "method": {"name": "r²SCAN, with Bader's analysis of the density", "program": "our DFT code", "known_error": "In our tests on over 100 crystals, our DFT code's and VASP's mean charges of an element differed by 0.01 e in the median, and by about 0.3 e at most, in perchlorates, where our DFT code's match a calculation with all the electrons."}, "notes": ["A Bader charge is not an oxidation state: in a salt it's usually smaller, and in an alloy it also counts how the atoms share the space.", "Our own script averages the atoms' charges, and gives any maximum of the density on a bond between two like atoms of a non-metal or metalloid to those atoms.", "Electrons between the atoms, as in an electride, count as an atom's unless the density has a maximum there.", "The remaining notes are on the crystal's structure and ground state.", "r²SCAN can give a metal moments that are too large, or that the real one lacks, and can choose the wrong order."], "structure": {"cell": {"a": 3.861, "c": 15.778}, "sites": [["Nb", "2a", 0, 0, 0], ["Mn", "4e", 0, 0, 0.2453], ["Ga", "2b", 0, 0, 0.5], ["Ga", "8g", 0, 0.5, 0.1358]], "relaxed_in": "r²SCAN", "starting_structure": "a calculated one from the Alexandria database"}, "values": {"mean_charges_e": {"Nb": 0.72, "Mn": 0.28, "Ga": -0.25}, "mean_basin_volumes_Å3": {"Nb": 15.9, "Mn": 12.2, "Ga": 15.5}}, "ground_state": {"method": "r²SCAN", "program": "our DFT code", "energy_above_hull_meV_per_atom": 57, "magnetic_order": "ferromagnetic"}, "run_times": {"this_property": ["Our DFT code, r²SCAN single point with Bader charges (8 atoms, 784 k-points, spin-polarised): 34 s on 4 vCPUs (AMD EPYC)."]}}